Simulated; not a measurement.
{"series": "Ions by the loss of OH from InF₃₋ₙ(OH)ₙ, in the gas", "what_changes": "the number of F ligands that OH replaces, n", "about": "These values are gathered from the members' own records, and the series may have further members that aren't given here. A pair of members is compared in the methods that have both. The methods disagree on it if two put it in opposite orders, each by more than any stated margin, and it's otherwise too close to tell if one is within that margin. Signs are counted likewise. A percentage is null where the mean size is within the margin. Agreement between methods doesn't show that they're right.", "quantities": [{"quantity": "the threshold at 0 K of dissociative attachment, with the electron on what is lost, in eV", "methods_and_checks": ["A threshold is the least energy that an electron has to bring for the parts at rest, with no barrier or resonance calculated, and a negative one means that the step gives out energy. Single points in PySCF, in a triple-zeta basis with diffuse functions (quadruple zeta for CCSD(T)), on ωB97X-D3(BJ) structures, with a shared spin–orbit shift and, unless the value is vertical, zero-point energy. A member may never have been made. Each ion has the lowest form that any start reached. Other isomers weren't searched for, and may lie lower. Thresholds of attachment aren't checked against measurements."], "members": [{"member": "e⁻ + InF2(OH) → InF2 + OH⁻", "ωB97M-V": 1.69, "PBE0-D3(BJ)": 1.66, "r²SCAN-D4": 1.63, "B2GP-PLYP-D3(BJ)": 1.64, "CCSD(T)": 1.72}, {"member": "e⁻ + InF(OH)2 → InF(OH) + OH⁻", "ωB97M-V": 1.77, "PBE0-D3(BJ)": 1.73, "r²SCAN-D4": 1.68, "B2GP-PLYP-D3(BJ)": 1.71, "CCSD(T)": 1.78}, {"member": "e⁻ + In(OH)3 → In(OH)2 + OH⁻", "ωB97M-V": 1.82, "PBE0-D3(BJ)": 1.76, "r²SCAN-D4": 1.7, "B2GP-PLYP-D3(BJ)": 1.75, "CCSD(T)": 1.83}], "agreement": {"margin": 0.05, "all methods": {"on_each_member's_sign": {"agree": 3, "disagree": 0}, "on_each_pair's_order": {"agree": 1, "disagree": 0, "too_close_to_tell": 2}}, "PBE0-D3(BJ) against ωB97M-V": {"on_each_member's_sign": {"agree": 3, "disagree": 0}, "on_each_pair's_order": {"agree": 2, "disagree": 0, "too_close_to_tell": 1}, "mean_difference": -0.0433, "mean_absolute_difference_as_percent_of_the_mean_size": 2.5, "mean_absolute_difference_in_changes_between_members_as_percent_of_their_mean_size": 23.1}, "r²SCAN-D4 against ωB97M-V": {"on_each_member's_sign": {"agree": 3, "disagree": 0}, "on_each_pair's_order": {"agree": 1, "disagree": 0, "too_close_to_tell": 2}, "mean_difference": -0.09, "mean_absolute_difference_as_percent_of_the_mean_size": 5.1, "mean_absolute_difference_in_changes_between_members_as_percent_of_their_mean_size": 46.2}, "B2GP-PLYP-D3(BJ) against ωB97M-V": {"on_each_member's_sign": {"agree": 3, "disagree": 0}, "on_each_pair's_order": {"agree": 2, "disagree": 0, "too_close_to_tell": 1}, "mean_difference": -0.06, "mean_absolute_difference_as_percent_of_the_mean_size": 3.4, "mean_absolute_difference_in_changes_between_members_as_percent_of_their_mean_size": 15.4}, "CCSD(T) against ωB97M-V": {"on_each_member's_sign": {"agree": 3, "disagree": 0}, "on_each_pair's_order": {"agree": 2, "disagree": 0, "too_close_to_tell": 1}, "mean_difference": 0.0167, "mean_absolute_difference_as_percent_of_the_mean_size": 0.9, "mean_absolute_difference_in_changes_between_members_as_percent_of_their_mean_size": 15.4}}}, {"quantity": "the threshold at 0 K of dissociative ionisation, in eV", "methods_and_checks": ["A threshold is the least energy that an electron has to bring for the parts at rest, with no barrier or resonance calculated, and a negative one means that the step gives out energy. Single points in PySCF, in a triple-zeta basis with diffuse functions (quadruple zeta for CCSD(T)), on ωB97X-D3(BJ) structures, with a shared spin–orbit shift and, unless the value is vertical, zero-point energy. A member may never have been made. Each ion has the lowest form that any start reached. Other isomers weren't searched for, and may lie lower. The check that follows covers only the members that are marked as within it. On 16 measured thresholds of dissociative ionisation (of halomethanes, three hydrides and three carbonyls), ωB97M-V is off by a mean of 0.25 eV (2.1%), which passes the limit of 3% that was set beforehand, as do its trends."], "members": [{"member": "e⁻ + InF2(OH) → InF2⁺ + OH + 2 e⁻", "ωB97M-V": 12.39, "PBE0-D3(BJ)": 12.28, "r²SCAN-D4": 12.33, "B2GP-PLYP-D3(BJ)": 12.43, "CCSD(T)": 12.5}, {"member": "e⁻ + InF(OH)2 → InF(OH)⁺ + OH + 2 e⁻", "ωB97M-V": 11.79, "PBE0-D3(BJ)": 11.66, "r²SCAN-D4": 11.72, "B2GP-PLYP-D3(BJ)": 11.8, "CCSD(T)": 11.89}, {"member": "e⁻ + In(OH)3 → In(OH)2⁺ + OH + 2 e⁻", "ωB97M-V": 11.21, "PBE0-D3(BJ)": 11.06, "r²SCAN-D4": 11.12, "B2GP-PLYP-D3(BJ)": 11.2, "CCSD(T)": 11.32}], "agreement": {"margin": 0.05, "all methods": {"on_each_member's_sign": {"agree": 3, "disagree": 0}, "on_each_pair's_order": {"agree": 3, "disagree": 0}}, "PBE0-D3(BJ) against ωB97M-V": {"on_each_member's_sign": {"agree": 3, "disagree": 0}, "on_each_pair's_order": {"agree": 3, "disagree": 0}, "mean_difference": -0.13, "mean_absolute_difference_as_percent_of_the_mean_size": 1.1, "mean_absolute_difference_in_changes_between_members_as_percent_of_their_mean_size": 3.4}, "r²SCAN-D4 against ωB97M-V": {"on_each_member's_sign": {"agree": 3, "disagree": 0}, "on_each_pair's_order": {"agree": 3, "disagree": 0}, "mean_difference": -0.0733, "mean_absolute_difference_as_percent_of_the_mean_size": 0.6, "mean_absolute_difference_in_changes_between_members_as_percent_of_their_mean_size": 2.5}, "B2GP-PLYP-D3(BJ) against ωB97M-V": {"on_each_member's_sign": {"agree": 3, "disagree": 0}, "on_each_pair's_order": {"agree": 3, "disagree": 0}, "mean_difference": 0.0133, "mean_absolute_difference_as_percent_of_the_mean_size": 0.2, "mean_absolute_difference_in_changes_between_members_as_percent_of_their_mean_size": 4.2}, "CCSD(T) against ωB97M-V": {"on_each_member's_sign": {"agree": 3, "disagree": 0}, "on_each_pair's_order": {"agree": 3, "disagree": 0}, "mean_difference": 0.107, "mean_absolute_difference_as_percent_of_the_mean_size": 0.9, "mean_absolute_difference_in_changes_between_members_as_percent_of_their_mean_size": 0.8}}}, {"quantity": "the threshold at 0 K of dissociative attachment, with the electron on what remains, in eV", "methods_and_checks": ["A threshold is the least energy that an electron has to bring for the parts at rest, with no barrier or resonance calculated, and a negative one means that the step gives out energy. Single points in PySCF, in a triple-zeta basis with diffuse functions (quadruple zeta for CCSD(T)), on ωB97X-D3(BJ) structures, with a shared spin–orbit shift and, unless the value is vertical, zero-point energy. A member may never have been made. Each ion has the lowest form that any start reached. Other isomers weren't searched for, and may lie lower. Thresholds of attachment aren't checked against measurements."], "members": [{"member": "e⁻ + InF2(OH) → InF2⁻ + OH", "ωB97M-V": 0.23, "PBE0-D3(BJ)": 0.17, "r²SCAN-D4": 0.21, "B2GP-PLYP-D3(BJ)": 0.17, "CCSD(T)": 0.28}, {"member": "e⁻ + InF(OH)2 → InF(OH)⁻ + OH", "ωB97M-V": 0.67, "PBE0-D3(BJ)": 0.63, "r²SCAN-D4": 0.63, "B2GP-PLYP-D3(BJ)": 0.62, "CCSD(T)": 0.71}, {"member": "e⁻ + In(OH)3 → In(OH)2⁻ + OH", "ωB97M-V": 1.12, "PBE0-D3(BJ)": 1.07, "r²SCAN-D4": 1.05, "B2GP-PLYP-D3(BJ)": 1.07, "CCSD(T)": 1.14}], "agreement": {"margin": 0.05, "all methods": {"on_each_member's_sign": {"agree": 3, "disagree": 0}, "on_each_pair's_order": {"agree": 3, "disagree": 0}}, "PBE0-D3(BJ) against ωB97M-V": {"on_each_member's_sign": {"agree": 3, "disagree": 0}, "on_each_pair's_order": {"agree": 3, "disagree": 0}, "mean_difference": -0.05, "mean_absolute_difference_as_percent_of_the_mean_size": 7.4, "mean_absolute_difference_in_changes_between_members_as_percent_of_their_mean_size": 2.2}, "r²SCAN-D4 against ωB97M-V": {"on_each_member's_sign": {"agree": 3, "disagree": 0}, "on_each_pair's_order": {"agree": 3, "disagree": 0}, "mean_difference": -0.0433, "mean_absolute_difference_as_percent_of_the_mean_size": 6.4, "mean_absolute_difference_in_changes_between_members_as_percent_of_their_mean_size": 5.6}, "B2GP-PLYP-D3(BJ) against ωB97M-V": {"on_each_member's_sign": {"agree": 3, "disagree": 0}, "on_each_pair's_order": {"agree": 3, "disagree": 0}, "mean_difference": -0.0533, "mean_absolute_difference_as_percent_of_the_mean_size": 7.9, "mean_absolute_difference_in_changes_between_members_as_percent_of_their_mean_size": 1.1}, "CCSD(T) against ωB97M-V": {"on_each_member's_sign": {"agree": 3, "disagree": 0}, "on_each_pair's_order": {"agree": 3, "disagree": 0}, "mean_difference": 0.0367, "mean_absolute_difference_as_percent_of_the_mean_size": 5.4, "mean_absolute_difference_in_changes_between_members_as_percent_of_their_mean_size": 3.4}}}]}